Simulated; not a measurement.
{"formula": "HoP3O9", "space_group": "Cc", "property": "relaxed structure and formation energy", "method": {"name": "r²SCAN", "program": "our DFT code", "known_error": "On compounds of trivalent lanthanides with 4f in the core in our tests, it missed measured volumes by 1.5% and five formation enthalpies by 0.1 eV per atom on average. Its competing phases and elements may have used any of our builds. Put on one zero, their energies agreed within 0.13 meV per atom in nine of ten, but about one magnetic run in fifty ended in another state."}, "notes": ["A learned potential took the relaxation's first steps, and DFT finished it. No distortion of lower symmetry was looked for, except any that an order of spins or orbitals brings, so the crystal may be unstable against one.", "The hull is built from a list of measured and predicted phases of these elements, in the same method. Most of those were relaxed by a learned potential and then loosely by DFT, which in a few left the potential's cell as it was.", "A label such as P1 counts that element's sites, in the structure's order.", "Ho is calculated as trivalent, with its 4f electrons held in the core, so their moment and levels are left out. Its PAW file is pslibrary's, regenerated with an added f projector that was set by agreement with VASP.", "Holding 4f in the core leaves false steps in formation energy from one lanthanide to the next. In our tests against measurement, and relative to La₂O₃, the sesquioxides in plain r²SCAN are bound too weakly by 0.4 eV for each Pr, 0.25 for Nd and 0.1 for Sm, and too strongly by up to 0.1 for Tb to Er and 0.2 for Tm. Gd's and Lu's, with 4f in the valence, are 0.15 and 0.2 too weak on that scale. The steps are smaller in alloys. The energy above the hull mostly cancels these steps. A frozen 4f shell overstates the lanthanides' contraction. In our r²SCAN tests against measured cells, insulators' volumes were typically 2% too large with Pr or Nd and 1 to 2% too small with Dy to Tm, against 0.5% too large with Y, La or Lu.", "The gap in r²SCAN is usually too narrow, but the 4f levels that are left out, above all Pr's and Tb's, can really lie inside a wide gap, and make the real one narrower still."], "structure": {"cell": {"a": 14.166, "b": 6.722, "c": 10.048, "beta": 127.6}, "sites": [["Ho", "4a", 0, 0.2332, 0], ["P", "4a", 0.1513, 0.4119, 0.8345], ["P", "4a", 0.2574, 0.0808, 0.7736], ["P", "4a", 0.3478, 0.3949, 0.6632], ["O", "4a", 0.0665, 0.3193, 0.8571], ["O", "4a", 0.1023, 0.4887, 0.1719], ["O", "4a", 0.136, 0.0112, 0.631], ["O", "4a", 0.2289, 0.4283, 0.4782], ["O", "4a", 0.2498, 0.2518, 0.8772], ["O", "4a", 0.3187, 0.1845, 0.7014], ["O", "4a", 0.344, 0.0683, 0.3974], ["O", "4a", 0.3612, 0.4526, 0.2813], ["O", "4a", 0.4499, 0.3696, 0.6586]], "relaxed_in": "r²SCAN", "before_relaxation": {"source": "a guess, made by putting other elements into another crystal's structure, and relaxing or resizing it with learned potentials", "space_group": "Cc", "cell": {"a": 14.304, "b": 6.774, "c": 10.132, "beta": 127.64}, "sites": [["Ho", "4a", 0, 0.2335, 0], ["P", "4a", 0.1498, 0.4098, 0.8339], ["P", "4a", 0.2578, 0.081, 0.772], ["P", "4a", 0.3477, 0.3973, 0.6619], ["O", "4a", 0.0666, 0.3157, 0.858], ["O", "4a", 0.0993, 0.4882, 0.1718], ["O", "4a", 0.1375, 0.0079, 0.6308], ["O", "4a", 0.2279, 0.4316, 0.4784], ["O", "4a", 0.2485, 0.2519, 0.8742], ["O", "4a", 0.3185, 0.1866, 0.6999], ["O", "4a", 0.3459, 0.0656, 0.3967], ["O", "4a", 0.3633, 0.4509, 0.2815], ["O", "4a", 0.4482, 0.3707, 0.6545]]}}, "values": {"formation_energy_eV_per_atom": -2.733, "energy_above_hull_meV_per_atom": 0, "band_gap_eV": 6.47, "gap_is_direct": false, "least_direct_gap_eV": 6.51, "density_g_per_cm3": 3.52, "volume_Å3_per_atom": 14.58, "magnetic_order_without_4f_moments": "none", "dimensions_of_bonding": 3, "is_polar": true, "nearest_neighbours_Å": {"P–O": 1.48, "Ho–O": 2.21}, "neighbours": {"Ho": "6 O at 2.21 to 2.25 Å [HoO₆ octahedron, angles 81 to 104°]", "P1, P2 and P3": "4 O at 1.48 to 1.60 Å", "O1, O2, O3, O7, O8 and O9": "1 P at 1.48 to 1.49 Å and 1 Ho at 2.21 to 2.25 Å", "O4, O5 and O6": "2 P at 1.58 to 1.60 Å (135 to 144° apart)"}, "lowest_mixture_of_other_formulas": [{"formula": "HoP5O14", "space_group": "C2/c", "share_of_atoms": 0.513, "formation_energy_eV_per_atom": -2.548, "structure_is_from": "the Materials Project"}, {"formula": "Ho2P4O13", "space_group": "C222_1", "share_of_atoms": 0.487, "formation_energy_eV_per_atom": -2.922, "structure_is_from": "the Materials Project"}], "energy_above_that_mixture_meV_per_atom": -3}, "notes_on_the_results": {"notes": ["Through its 6 O, Ho shares corners with 6 P. Through its 4 O, each P shares corners with 2 Ho and 2 P (P–O–P 135 to 144°).", "The formation energy is relative to hcp Ho (taken without spin, though weak 5d moments would lower that metal by about 20 meV per atom in r²SCAN with 4f frozen), black P (measured enthalpies usually start from red P or else from white P, which lies higher) and O₂ molecules.", "Another structure of this formula, one built by analogy in space group C222_1, lies 1 meV per atom above the crystal, which counts as a tie, and its volume is about 14% smaller.", "The relaxed crystal is itself among the listed phases, one built by analogy with a form of DyP₃O₉.", "No moments survive from a start with parallel spins.", "The band gap is indirect, from a point near k = (0.51, 0, −0.67) to Γ. The least direct gap lies at Γ. Here k is in the reciprocal axes of the conventional cell."]}, "run_times": {"relaxation_and_ground_state": ["The learned potential PET-OMat, first guess at the structure, which DFT may not use (26 atoms): 14 s on 4 vCPUs (AMD EPYC).", "Our DFT code, r²SCAN single point, 2 runs (26 atoms): 20 s (30 k-points, spin-polarised) and 26 s (108 k-points) on 16 vCPUs (Intel Xeon).", "Our DFT code, r²SCAN relaxation (26 atoms, 30 k-points, 8 steps): 18 s on 16 vCPUs (Intel Xeon).", "Our DFT code, r²SCAN single point with band energies, 3 runs (26 atoms, 30 k-points): from 18 s (bands at 62 k-points) to 28 s (bands at 25 k-points) on 16 vCPUs (Intel Xeon), summing to 67 s.", "Together these used 36 vCPU-minutes."]}}